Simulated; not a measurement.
{"formula": "BaCoGa6", "space_group": "P4/mmm", "property": "plasma frequency and Fermi velocity", "method": {"name": "r²SCAN", "program": "The DFT code and BoltzTraP2 26.3.1", "known_error": "In our tests on 28 metals, its plasma frequencies missed the measured ones by 13% in the median and were mostly too high, most of all in the magnets Fe and FeSn, at 1.7 and 2.6 times the measured."}, "notes": ["BoltzTraP2 interpolated the bands from 432 irreducible k-points. The sums over the Fermi surface are at 300 K, without spin–orbit coupling. The plasma frequency is Drude's, unscreened. All electrons are taken to have one mean free path λ, which isn't calculated. Correlations that make electrons heavier are left out.", "These are the figures of the magnetic order that is given, and can change much with that order.", "The remaining notes are on the crystal's structure and ground state.", "r²SCAN puts the magnetic metals Cr, Fe and Co too low in energy beside many of their compounds, so one that has been made can seem unstable, most of all where that element is among its competing phases."], "caution": "The crystal's structure or ground state is in some doubt; see the notes after the results.", "values": {"plasma_frequency_eV": 3.77, "rms_fermi_velocity_1e5_m_per_s": 5.91, "resistivity_times_mean_free_path_1e-16_ohm_m2": 22.8, "lowest_plasma_frequency_eV": 3.12, "highest_plasma_frequency_eV": 4.05, "resistivity_times_mean_free_path_along_best_axis_1e-16_ohm_m2": 20.3, "resistivity_times_mean_free_path_along_worst_axis_1e-16_ohm_m2": 30.1}, "structure": {"cell": {"a": 4.392, "c": 8.056}, "sites": [["Ba", "1a", 0, 0, 0], ["Co", "1b", 0, 0, 0.5], ["Ga", "2h", 0.5, 0.5, 0.1591], ["Ga", "4i", 0, 0.5, 0.3401]], "relaxed_in": "r²SCAN", "starting_structure": "a calculated one from the Alexandria database"}, "ground_state": {"method": "r²SCAN", "program": "dft", "energy_above_hull_meV_per_atom": 77, "magnetic_order": "antiferromagnetic"}, "notes_on_the_results": {"notes": ["The plasma frequency is 4.05 eV in the ab plane and 3.12 along c, with a root mean square of 3.77. On their own k-mesh, these sums have 0.30 states per eV and atom at the Fermi level.", "The resistivity times λ is 20.3 × 10⁻¹⁶ Ω m² in the ab plane and 30.1 along c, with a harmonic mean of 22.8.", "The remaining notes are on the crystal's structure and ground state.", "Only some starts reach its moments, and DFT often gives such a metal moments that the real one lacks, so this one's may not be real."]}, "run_times": {"this_property": ["r²SCAN single point with band energies, 7 runs (16 atoms, 294 k-points, spin-polarised): from 27 s (bands at 75 k-points) to 59 s (bands at 432 k-points) on 16 vCPUs, summing to 5.0 min.", "BoltzTraP2, band interpolation and Boltzmann transport, 4 runs (16 atoms, 14 bands): from 5 s (39 irreducible k-points) to 13 s (180 irreducible k-points) on 4 vCPUs (AMD EPYC), summing to 37 s.", "Together these used 82 vCPU-minutes."]}}